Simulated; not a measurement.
{"material": "ErSb on diamond(001)", "family": "contacts to diamond", "design": {"semiconductor": "diamond", "face": "(001)", "contact": "ErSb", "termination": null}, "name": "ErSb on diamond(001)", "semiconductor": "diamond", "semiconductor_face": "(001)", "contact": "ErSb", "contact_structure": "rock salt", "contact_space_group": "Fm-3m", "spin": "none, so any magnetic order is left out", "terminating_element": null, "segregated_element": null, "method": "Periodic cells of alternating semiconductor and contact, each with two interfaces and its own orientation of the contact, which takes the strain. The learned potential PET-MAD chose each cell's endings and arrangement. Our DFT code then relaxed all but the semiconductor's middle in r²SCAN (PAW, 480 eV). A barrier joins r²SCAN's Fermi level to the bulk's HSE06 band edges through the electrostatic potential in that middle, with spin–orbit coupling in the valence edge. It and the interface energy are means of the cell's two interfaces. The interface energy is against the bulk semiconductor and the strained contact, whose strain energy is the learned potential's, at the chemical potentials given, which are in the middle of any range that is left free, and against the pure element for any added atoms. That with no reservoir has each cell at the potentials that favour it least, of those that the two crystals allow. A relaxation has settled once its forces are under 0.12 eV/Å and the next step promises under 0.03 eV, or once they are under 0.35 eV/Å and two steps have gained under 0.03 eV.", "check_against_measurements": {"summary": "This method failed its comparison with measurements on such contacts. Against published hole barriers of 38 contacts on bare or terminated diamond, it was 0.62 eV off (root mean square), and 0.31 eV too high on average. The difference between two contacts or terminations was 0.66 eV off, which ties with the 0.67 eV of predicting none. Compounds and interface energies are unchecked. That comparison came before terminated faces were made to keep their order, and a rerun of most of those cases was no better. The calculated gap is 5.30 eV, against a measured 5.47 (as quoted by Baumann and Nemanich, Journal of Applied Physics 83, 2072, 1998). So these values are this method's, and aren't known to be a real contact's.", "properties": {}}, "known_limit": "Where our DFT code holds a lanthanide's 4f shell in the core, it uses pslibrary's PAW files with an added f projector. That projector was set by agreement with VASP, so a repeat in VASP isn't wholly independent.", "notes": ["with one cell, the barrier is that of the arrangement found, and another search could give a different one", "the 4f electrons of Er are held in the core, as for a trivalent atom", "every interface is clean and at 0 K; the search lets the outer 3 to 4 Å of each crystal mix, which for a reactive metal can take up most or all of the contact, as that may be only 11 Å thick", "the search is short and can miss the lowest arrangement, and the barriers have no image lowering or band bending", "the k-mesh is shifted to leave out the zone's centre, so states at a band's very edge aren't sampled; a negative barrier means that the Fermi level lies in the band, and its size is rough", "VASP supplied the band edges' small steps from the k-mesh to the true extrema, and the spin–orbit shift", "the learned potential was given Y in place of Er"], "caution": "Some of these results are doubtful; see the notes after them.", "electron_barrier_eV": 4.38, "hole_barrier_eV": 0.91, "hse06_band_gap_eV": 5.3, "interface_energy_J_per_m2": 4.68, "interface_energy_with_no_reservoir_J_per_m2": 5.43, "values_are": "means over the cells", "cells_without_a_result": 0, "barrier_standard_error_eV": 0.37, "barrier_standard_error_is": "from the difference between a cell's two interfaces", "chemical_potentials_against_the_elements_eV": {"C": 0.0, "Er": -1.34, "Sb": -1.34}, "cells": [{"contact_face": "(110)", "contact_strains_percent": [6.6, 0.5], "area_angstrom2": 57.1, "formula": "C179Er15Sb11", "electron_barrier_eV": 4.38, "hole_barrier_eV": 0.91, "interface_energy_J_per_m2": 4.68, "rough_electron_barriers_at_the_semiconductors_upper_and_lower_faces_from_the_field_in_its_middle_eV": [4.75, 4.01], "k_mesh": [4, 4, 1], "largest_force_eV_per_angstrom": 0.305, "relaxation_settled": true, "thickest_mixed_layer_angstrom": 0.0, "contact_atoms": 26, "contact_atoms_over_3.6_angstrom_from_the_semiconductors": 17, "structure_from_the_learned_potential": {"lattice_angstrom": [[-7.553, 0.0, 0.0], [-2.518, -7.553, 0.0], [2.001, 2.148, 32.379]], "species": ["Sb", "Sb", "Er", "Er", "Er", "Er", "C", "C", "C", "C", "C", "C", "C", "C", "C", "C", "C", "C", "C", "C", "C", "C", "C", "C", "C", "C", "C", "C", "C", "C", "C", "C", "C", "C", "C", "C", "C", "C", "C", "C", "C", "C", "C", "C", "C", "C", "C", "C", "C", "C", "C", "C", "C", "C", "C", "C", "C", "C", "C", "C", "C", "C", "C", "C", "C", "C", "C", "C", "C", "C", "C", "C", "C", "C", "C", "C", "C", "C", "C", "C", "C", "C", "C", "C", "C", "C", "C", "C", "C", "C", "C", "C", "C", "C", "C", "C", "C", "C", "C", "C", "C", "C", "C", "C", "C", "C", "C", "C", "C", "C", "C", "C", "C", "C", "C", "C", "C", "C", "C", "C", "C", "C", "C", "C", "C", "C", "C", "C", "C", "C", "C", "C", "C", "C", "C", "C", "C", "C", "C", "C", "C", "C", "C", "C", "C", "C", "C", "C", "C", "C", "C", "C", "C", "C", "C", "C", "C", "C", "C", "C", "C", "C", "C", "C", "C", "C", "C", "C", "C", "C", "C", "C", "C", "C", "C", "C", "C", "C", "C", "C", "C", "C", "C", "C", "C", "Er", "Er", "Er", "Sb", "Sb", "Sb", "Er", "Er", "Er", "Er", "Sb", "Sb", "Er", "Er", "Sb", "Sb", "Er", "Er", "Sb", "Sb"], "cartesian_positions_angstrom": [[-8.861, -5.964, -12.814], [-4.242, -2.526, -12.777], [-6.208, -4.691, -11.754], [-1.56, -2.96, -11.318], [-3.688, -7.223, -11.272], [-5.247, -0.483, -10.828], [-7.501, -1.214, -9.89], [-2.572, -1.235, -9.85], [-7.547, -4.248, -9.716], [-5.043, -5.814, -9.694], [-7.52, -5.839, -9.68], [-2.527, -4.271, -9.666], [-5.041, -4.252, -9.647], [-2.516, -5.807, -9.64], [-1.247, -1.246, -9.045], [-6.386, -1.293, -8.932], [-3.643, -1.249, -8.916], [-3.781, -3.876, -8.896], [-8.808, -6.192, -8.895], [-6.298, -3.873, -8.888], [-8.803, -3.893, -8.885], [-3.771, -6.193, -8.874], [-6.286, -6.184, -8.86], [-3.779, -2.537, -8.088], [-1.257, -2.553, -8.075], [-8.812, -7.548, -8.087], [-6.295, -2.548, -8.075], [-6.291, -7.525, -8.063], [-3.783, -7.518, -8.062], [-8.794, -5.042, -7.876], [-3.784, -5.031, -7.873], [-6.287, -5.032, -7.865], [-2.508, -2.532, -7.154], [-5.03, -2.519, -7.168], [-7.559, -7.533, -7.162], [-7.562, -2.525, -7.158], [-2.524, -7.535, -7.156], [-5.025, -7.543, -7.143], [-2.514, -5.039, -7.041], [-7.543, -5.031, -7.032], [-5.032, -5.029, -7.029], [-2.516, -1.26, -6.261], [-5.032, -1.252, -6.277], [-7.554, -1.254, -6.267], [-7.553, -6.302, -6.205], [-5.033, -3.753, -6.208], [-2.513, -3.77, -6.205], [-7.555, -3.756, -6.205], [-5.039, -6.305, -6.205], [-2.519, -6.306, -6.201], [-6.29, -1.259, -5.369], [-3.779, -1.261, -5.358], [-1.256, -1.255, -5.358], [-8.81, -6.317, -5.322], [-3.776, -3.762, -5.328], [-6.294, -3.752, -5.327], [-6.295, -6.304, -5.324], [-1.255, -3.766, -5.319], [-3.782, -6.306, -5.324], [-3.776, -0.002, -4.45], [-6.297, -0.013, -4.447], [-3.775, -2.517, -4.449], [-6.296, -2.505, -4.447], [-1.258, -2.511, -4.447], [-1.258, -0.002, -4.444], [-3.775, -5.033, -4.444], [-6.296, -5.029, -4.446], [-8.811, -5.042, -4.443], [-2.518, -5.036, -3.561], [-2.518, -2.518, -3.561], [-7.553, -5.036, -3.561], [-7.553, -2.518, -3.561], [-7.553, 0.0, -3.561], [-5.036, -5.036, -3.561], [-5.036, -2.518, -3.561], [-5.036, 0.0, -3.561], [-2.518, 0.0, -3.561], [-2.518, -3.777, -2.67], [-2.518, -1.259, -2.67], [-7.553, -3.777, -2.67], [-7.553, -1.259, -2.67], [-2.518, -6.294, -2.67], [-5.036, -3.777, -2.67], [-5.036, -1.259, -2.67], [-7.553, -6.294, -2.67], [-5.036, -6.294, -2.67], [-8.812, -6.294, -1.78], [-1.259, -3.777, -1.78], [-6.294, -6.294, -1.78], [-6.294, -3.777, -1.78], [-6.294, -1.259, -1.78], [-3.777, -6.294, -1.78], [-3.777, -3.777, -1.78], [-3.777, -1.259, -1.78], [-1.259, -1.259, -1.78], [-8.812, -5.036, -0.89], [-1.259, -2.518, -0.89], [-6.294, -5.036, -0.89], [-6.294, -2.518, -0.89], [-6.294, 0.0, -0.89], [-3.777, -5.036, -0.89], [-3.777, -2.518, -0.89], [-3.777, 0.0, -0.89], [-1.259, 0.0, -0.89], [-7.553, -7.553, 0.0], [-7.553, -5.036, 0.0], [-5.036, -7.553, 0.0], [-5.036, -5.036, 0.0], [-5.036, -2.518, 0.0], [-2.518, -7.553, 0.0], [-2.518, -5.036, 0.0], [-2.518, -2.518, 0.0], [-7.553, -2.518, 0.0], [-7.553, -6.294, 0.89], [-7.553, -3.777, 0.89], [-5.036, -6.294, 0.89], [-5.036, -3.777, 0.89], [-5.036, -1.259, 0.89], [-2.518, -6.294, 0.89], [-2.518, -3.777, 0.89], [-2.518, -1.259, 0.89], [-7.553, -1.259, 0.89], [-3.777, -1.259, 1.78], [-6.294, -6.294, 1.78], [-1.259, -1.259, 1.78], [-3.777, -6.294, 1.78], [-3.777, -3.777, 1.78], [-6.294, -1.259, 1.78], [-8.812, -6.294, 1.78], [-8.812, -3.777, 1.78], [-6.294, -3.777, 1.78], [-6.294, -7.553, 2.67], [-6.294, -5.036, 2.67], [-3.777, -7.553, 2.67], [-3.777, -5.036, 2.67], [-3.777, -2.518, 2.67], [-8.812, -7.553, 2.67], [-8.812, -5.036, 2.67], [-1.259, -2.518, 2.67], [-6.294, -2.518, 2.67], [-2.518, -2.518, 3.561], [-2.518, 0.0, 3.561], [-7.553, -2.518, 3.561], [-2.518, -7.553, 3.561], [-2.518, -5.036, 3.561], [-5.036, -2.518, 3.561], [-7.553, -7.553, 3.561], [-7.553, -5.036, 3.561], [-5.036, -5.036, 3.561], [-2.526, -3.782, 4.423], [-7.565, -3.777, 4.431], [-5.025, -3.777, 4.449], [-7.527, -6.292, 4.458], [-7.546, -1.26, 4.451], [-5.057, -6.29, 4.459], [-2.515, -1.264, 4.466], [-2.517, -6.288, 4.467], [-5.057, -1.262, 4.466], [-6.305, -3.765, 5.266], [-1.323, -3.774, 5.303], [-1.195, -1.256, 5.326], [-3.712, -3.785, 5.344], [-8.74, -6.282, 5.325], [-3.827, -1.282, 5.33], [-3.858, -6.286, 5.346], [-6.284, -6.287, 5.402], [-6.316, -1.261, 5.403], [-1.266, -2.52, 6.213], [-8.808, -5.02, 6.221], [-3.779, -7.557, 6.241], [-6.306, -4.933, 6.255], [-6.328, -2.609, 6.249], [-3.763, -2.53, 6.26], [-3.794, -5.034, 6.265], [-3.784, -0.073, 6.305], [-8.79, -7.476, 6.308], [-5.044, -2.965, 7.05], [-2.532, -5.482, 7.05], [-7.587, -2.922, 7.064], [-2.507, -7.07, 7.067], [-7.577, -4.593, 7.074], [-2.505, -2.127, 7.092], [-2.506, -0.393, 7.096], [-5.039, -4.613, 7.104], [-7.542, -7.513, 7.186], [-0.786, -0.986, 8.624], [-1.719, -3.976, 8.557], [-6.241, -6.118, 8.626], [-5.198, -1.537, 8.73], [-7.227, -4.112, 11.098], [-2.092, -0.163, 11.28], [-4.528, -2.182, 11.566], [-9.64, -6.013, 11.744], [-5.899, -5.894, 13.388], [-8.387, -2.188, 13.383], [-5.819, -0.368, 13.616], [-3.355, -4.059, 13.624], [-9.628, -6.012, 15.859], [-4.618, -2.2, 15.942], [-2.114, -0.284, 15.472], [-7.151, -4.053, 15.497], [-5.872, -5.953, 17.621], [-8.44, -2.157, 17.629], [-5.879, -0.258, 18.047], [-3.261, -4.164, 17.994]]}, "structure_relaxed_in_r2scan": {"lattice_angstrom": [[-7.553, 0.0, 0.0], [-2.518, -7.553, 0.0], [2.392, 3.428, 31.839]], "species": ["Sb", "Sb", "Er", "Er", "Er", "Er", "C", "C", "C", "C", "C", "C", "C", "C", "C", "C", "C", "C", "C", "C", "C", "C", "C", "C", "C", "C", "C", "C", "C", "C", "C", "C", "C", "C", "C", "C", "C", "C", "C", "C", "C", "C", "C", "C", "C", "C", "C", "C", "C", "C", "C", "C", "C", "C", "C", "C", "C", "C", "C", "C", "C", "C", "C", "C", "C", "C", "C", "C", "C", "C", "C", "C", "C", "C", "C", "C", "C", "C", "C", "C", "C", "C", "C", "C", "C", "C", "C", "C", "C", "C", "C", "C", "C", "C", "C", "C", "C", "C", "C", "C", "C", "C", "C", "C", "C", "C", "C", "C", "C", "C", "C", "C", "C", "C", "C", "C", "C", "C", "C", "C", "C", "C", "C", "C", "C", "C", "C", "C", "C", "C", "C", "C", "C", "C", "C", "C", "C", "C", "C", "C", "C", "C", "C", "C", "C", "C", "C", "C", "C", "C", "C", "C", "C", "C", "C", "C", "C", "C", "C", "C", "C", "C", "C", "C", "C", "C", "C", "C", "C", "C", "C", "C", "C", "C", "C", "C", "C", "C", "C", "C", "C", "C", "C", "C", "C", "Er", "Er", "Er", "Sb", "Sb", "Sb", "Er", "Er", "Er", "Er", "Sb", "Sb", "Er", "Er", "Sb", "Sb", "Er", "Er", "Sb", "Sb"], "cartesian_positions_angstrom": [[-8.938, -6.873, -13.078], [-4.373, -3.548, -11.99], [-6.713, -5.247, -11.83], [-1.472, -2.869, -11.145], [-3.704, -7.127, -11.168], [-5.008, -0.75, -10.948], [-7.473, -1.203, -9.907], [-2.61, -1.248, -9.884], [-7.561, -4.248, -9.757], [-5.07, -5.846, -9.726], [-7.542, -5.957, -9.714], [-2.524, -4.291, -9.66], [-5.025, -4.237, -9.704], [-2.506, -5.833, -9.654], [-1.257, -1.238, -9.034], [-6.382, -1.258, -8.914], [-3.694, -1.253, -8.889], [-3.77, -3.875, -8.905], [-8.813, -6.215, -8.88], [-6.309, -3.864, -8.94], [-8.799, -3.909, -8.877], [-3.786, -6.193, -8.868], [-6.291, -6.201, -8.867], [-3.787, -2.542, -8.089], [-1.256, -2.557, -8.089], [-8.81, -7.536, -8.062], [-6.294, -2.538, -8.098], [-6.292, -7.531, -8.051], [-3.782, -7.513, -8.059], [-8.796, -5.055, -7.884], [-3.79, -5.031, -7.891], [-6.294, -5.029, -7.903], [-2.515, -2.534, -7.167], [-5.038, -2.531, -7.166], [-7.552, -7.544, -7.153], [-7.558, -2.526, -7.167], [-2.523, -7.546, -7.153], [-5.028, -7.542, -7.143], [-2.515, -5.042, -7.054], [-7.549, -5.03, -7.047], [-5.041, -5.031, -7.05], [-2.511, -1.263, -6.269], [-5.039, -1.261, -6.272], [-7.555, -1.26, -6.269], [-7.547, -6.306, -6.211], [-5.038, -3.763, -6.215], [-2.515, -3.772, -6.217], [-7.555, -3.762, -6.214], [-5.035, -6.301, -6.205], [-2.522, -6.308, -6.21], [-6.296, -1.26, -5.363], [-3.776, -1.262, -5.366], [-1.256, -1.263, -5.356], [-8.812, -6.306, -5.33], [-3.776, -3.758, -5.335], [-6.297, -3.759, -5.331], [-6.292, -6.308, -5.326], [-1.258, -3.765, -5.33], [-3.777, -6.308, -5.325], [-3.776, -0.008, -4.454], [-6.293, -0.007, -4.456], [-3.777, -2.513, -4.454], [-6.293, -2.511, -4.454], [-1.26, -2.518, -4.451], [-1.26, -0.007, -4.451], [-3.775, -5.032, -4.451], [-6.295, -5.035, -4.449], [-8.812, -5.036, -4.449], [-2.518, -5.036, -3.561], [-2.518, -2.518, -3.561], [-7.553, -5.036, -3.561], [-7.553, -2.518, -3.561], [-7.553, 0.0, -3.561], [-5.036, -5.036, -3.561], [-5.036, -2.518, -3.561], [-5.036, 0.0, -3.561], [-2.518, 0.0, -3.561], [-2.518, -3.777, -2.67], [-2.518, -1.259, -2.67], [-7.553, -3.777, -2.67], [-7.553, -1.259, -2.67], [-2.518, -6.294, -2.67], [-5.036, -3.777, -2.67], [-5.036, -1.259, -2.67], [-7.553, -6.294, -2.67], [-5.036, -6.294, -2.67], [-8.812, -6.294, -1.78], [-1.259, -3.777, -1.78], [-6.294, -6.294, -1.78], [-6.294, -3.777, -1.78], [-6.294, -1.259, -1.78], [-3.777, -6.294, -1.78], [-3.777, -3.777, -1.78], [-3.777, -1.259, -1.78], [-1.259, -1.259, -1.78], [-8.812, -5.036, -0.89], [-1.259, -2.518, -0.89], [-6.294, -5.036, -0.89], [-6.294, -2.518, -0.89], [-6.294, 0.0, -0.89], [-3.777, -5.036, -0.89], [-3.777, -2.518, -0.89], [-3.777, 0.0, -0.89], [-1.259, 0.0, -0.89], [-7.553, -7.553, 0.0], [-7.553, -5.036, 0.0], [-5.036, -7.553, 0.0], [-5.036, -5.036, 0.0], [-5.036, -2.518, 0.0], [-2.518, -7.553, 0.0], [-2.518, -5.036, 0.0], [-2.518, -2.518, 0.0], [-7.553, -2.518, 0.0], [-7.553, -6.294, 0.89], [-7.553, -3.777, 0.89], [-5.036, -6.294, 0.89], [-5.036, -3.777, 0.89], [-5.036, -1.259, 0.89], [-2.518, -6.294, 0.89], [-2.518, -3.777, 0.89], [-2.518, -1.259, 0.89], [-7.553, -1.259, 0.89], [-3.777, -1.259, 1.78], [-6.294, -6.294, 1.78], [-1.259, -1.259, 1.78], [-3.777, -6.294, 1.78], [-3.777, -3.777, 1.78], [-6.294, -1.259, 1.78], [-8.812, -6.294, 1.78], [-8.812, -3.777, 1.78], [-6.294, -3.777, 1.78], [-6.294, -7.553, 2.67], [-6.294, -5.036, 2.67], [-3.777, -7.553, 2.67], [-3.777, -5.036, 2.67], [-3.777, -2.518, 2.67], [-8.812, -7.553, 2.67], [-8.812, -5.036, 2.67], [-1.259, -2.518, 2.67], [-6.294, -2.518, 2.67], [-2.518, -2.518, 3.561], [-2.518, 0.0, 3.561], [-7.553, -2.518, 3.561], [-2.518, -7.553, 3.561], [-2.518, -5.036, 3.561], [-5.036, -2.518, 3.561], [-7.553, -7.553, 3.561], [-7.553, -5.036, 3.561], [-5.036, -5.036, 3.561], [-2.523, -3.778, 4.422], [-7.57, -3.778, 4.428], [-5.018, -3.776, 4.436], [-7.528, -6.292, 4.459], [-7.532, -1.254, 4.456], [-5.059, -6.29, 4.457], [-2.516, -1.264, 4.459], [-2.522, -6.294, 4.464], [-5.056, -1.264, 4.468], [-6.299, -3.776, 5.264], [-1.321, -3.777, 5.307], [-1.198, -1.253, 5.326], [-3.713, -3.789, 5.345], [-8.752, -6.283, 5.334], [-3.818, -1.28, 5.339], [-3.851, -6.289, 5.346], [-6.285, -6.283, 5.398], [-6.306, -1.263, 5.415], [-1.26, -2.518, 6.2], [-8.81, -5.024, 6.22], [-3.785, -7.55, 6.235], [-6.295, -4.939, 6.242], [-6.31, -2.606, 6.244], [-3.762, -2.537, 6.261], [-3.794, -5.039, 6.27], [-3.783, -0.059, 6.288], [-8.783, -7.495, 6.316], [-5.042, -2.964, 7.038], [-2.539, -5.498, 7.048], [-7.578, -2.89, 7.072], [-2.51, -7.089, 7.065], [-7.567, -4.62, 7.062], [-2.491, -2.168, 7.098], [-2.514, -0.37, 7.094], [-5.034, -4.626, 7.11], [-7.528, -7.493, 7.173], [-0.862, -1.017, 8.601], [-1.709, -4.0, 8.504], [-6.221, -6.1, 8.581], [-5.179, -1.56, 8.732], [-7.451, -4.176, 11.052], [-2.207, -0.138, 11.257], [-4.736, -2.034, 11.557], [-9.792, -6.052, 11.808], [-6.088, -5.864, 13.287], [-8.564, -2.211, 13.285], [-6.003, -0.375, 13.639], [-3.574, -4.019, 13.512], [-9.868, -5.902, 15.728], [-4.895, -2.366, 15.907], [-2.321, -0.261, 15.355], [-7.396, -4.097, 15.368], [-6.074, -6.096, 17.448], [-8.632, -1.974, 17.393], [-6.005, -0.183, 17.716], [-3.229, -4.119, 18.033]]}}], "notes_on_the_results": {"notes": ["at hole barriers under 0.59 eV the Fermi level is inside r²SCAN's own valence band, whose holes may hold the barrier up", "the search could add or remove atoms at the chemical potentials given, as if from a reservoir, and the interface energy includes what that gained; had the two crystals been their only source, with pure elements left over, the same cells would give 5.43 J/m², or less if those elements reacted in turn"]}, "run_times": ["structure search with the learned potential PET-MAD (205 atoms): 758 s on 16 vCPUs (Intel Xeon).", "r²SCAN relaxation in our DFT code (205 atoms): 347 s on 16 vCPUs (AMD EPYC).", "r²SCAN single point in our DFT code (205 atoms): 326 s on 16 vCPUs (AMD EPYC)."]}